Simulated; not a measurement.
{"formula": "Ca3Ta2O8", "space_group": "Cmce", "property": "refractive index and optical absorption", "method": {"name": "r²SCAN by independent particles, moved to HSE06's gap, without excitons, local fields, phonons or spin–orbit coupling", "program": "dft", "known_error": "In our tests on 54 crystals with direct gaps over 1.2 eV, it missed the refractive index measured below the gap by 3% on average, while Abbe numbers were about a quarter too high, and absorption near the edge was often only half the measured."}, "notes": ["The onsets share the error of HSE06's gap. In our tests on 35 oxides of early transition metals to which it gave over 4 eV, HSE06's gap was always wider than the measured one, mostly an edge of absorption, by 1.0 eV on average.", "The remaining notes are on the crystal's structure and ground state.", "In a wide-gap oxide of Ti, V, Nb, Ta, Mo or W, the gap in r²SCAN is typically 0 to 15% below the measured edge of absorption, by our tests."], "caution": "The crystal's structure or ground state is in some doubt; see the notes after the results.", "structure": {"cell": {"a": 6.791, "b": 12.611, "c": 9.216}, "sites": [["Ca", "4a", 0, 0, 0], ["Ca", "8e", 0.25, 0.142, 0.25], ["Ta", "8f", 0, 0.1148, 0.6179], ["O", "8f", 0, 0.0024, 0.252], ["O", "8f", 0, 0.2406, 0.7211], ["O", "16g", 0.2209, 0.114, 0.5015]], "relaxed_in": "r²SCAN", "starting_structure": "a calculated one from the Alexandria database"}, "values": {"refractive_index_at_long_wavelengths": 1.82, "electronic_permittivity": 3.3, "refractive_index_at_589_nm": 1.84, "refractive_index_at_589_nm_by_polarisation": {"along a": 1.86, "along b": 1.83, "along c": 1.84}, "birefringence_at_long_wavelengths": 0.032, "birefringence_at_589_nm": 0.033, "abbe_number": 45, "onset_of_direct_absorption_at_1_per_μm_eV": 6.57, "onset_above_band_gap_eV": 0.43, "onset_of_direct_absorption_at_10_per_μm_eV": 6.99, "direct_absorption_at_589_nm_per_μm": 0, "efficiency_of_an_ideal_solar_cell_0.5_μm_thick_by_direct_absorption_percent": 0.0}, "ground_state": {"method": "r²SCAN", "program": "dft", "energy_above_hull_meV_per_atom": 95, "magnetic_order": "none"}, "notes_on_the_results": {"notes": ["Every transition is moved up by 0.95 eV, which makes the least direct gap 6.14 eV, as in HSE06. That is also its band gap.", "The transition across r²SCAN's least direct gap, at Γ, is weak: its Kane energy 2|p|²/m is 0.04 eV, as a mean over polarisations (0.00 along a, 0.00 along b and 0.13 along c). The first transition at that point whose mean Kane energy is 1 eV or more lies 0.44 eV higher.", "Direct absorption that is under 1 per μm, but can still matter in a thick piece, begins at the least direct gap of 6.14 eV.", "Some polarisation reaches 1 per μm at 6.29 eV, and at 6.63 eV all of them do, a spread of 0.35 eV. By axis, it is first reached at 6.60 eV along a, 6.29 eV along b and 6.63 eV along c.", "Up to 13 eV, the mean ε₂, smoothed, has peaks of 6.1 at 7.7 eV and 6.8 at 10.1 eV.", "The remaining notes are on the crystal's structure and ground state.", "Another structure of this formula, one from the Materials Project in space group I4_1/a, lies 70 meV per atom below the crystal."]}, "run_times": {"this_property": ["HSE06 single point with band energies (26 atoms, 18 k-points, bands at 5 k-points): 25 s on 16 vCPUs (AMD EPYC).", "r²SCAN single point with independent-particle optics, 2 runs (26 atoms, 48 k-points): 28 s (1 k-point for the optics, 101 empty bands) and 11 min (133 empty bands) on 4 vCPUs (AMD EPYC).", "Together these used 51 vCPU-minutes."]}}